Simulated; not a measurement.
{"material": "amorphous Si₃N₄", "defect": "interstitial K", "method": "These results are calculated by density functional theory, in the hybrid HSE06 unless a key names another functional. The film is modelled by 6 periodic cells, with no surface, which were chosen from 32 for a low energy, a wide gap and few dangling bonds. First learned NEP potentials quenched them from the melt at about 20 K/ps and a chosen density, with springs against gas molecules, and the learned PET-MAD-S 1.6 annealed those. r²SCAN then aged each by keeping whichever of over 100 local disturbances lowered it, and r²SCAN+rVV10 relaxed it to zero stress. Plain r²SCAN then relaxed its atoms once more. Each site is a random hollow of a cell. The film only relaxes about the defect, and isn't melted or annealed with it, so an impurity that was there during growth may be bonded otherwise. The search can move the defect by a bond or more, and to another place at each charge. Our plane-wave PAW DFT code relaxed each charge at fixed volume and spin, first in r²SCAN (500 eV) from distorted starts and from the neighbouring charges' structures, and then in HSE06 (450 eV) from the best of those, at Γ. Spin–orbit coupling and zero-point motion are left out. Charged cells have Kumagai and Oba's correction, and vertical levels that of Gake et al., both in our own code, with the film's dielectric constants from perturbation theory in r²SCAN, at Γ in one to three of its cells.", "known_error": "In our tests, mostly on vacancies, H and main-group guests in oxides and nitrides, a site's thermodynamic level in HSE06 moved by 0.05 eV in VASP at the same structures (root mean square), by 0.2 in a cell four times as large, and by 0.2 with 60% more starts, which moved a mean of six sites by 0.1. Most hardly moved, and a few by 1 eV or more. Those starts moved HSE06's vertical levels by 0.4 eV, and formation energies in both HSE06 and r²SCAN by 0.2, apart from two sites in Si₃N₄. Where we compared them, HSE06's gaps of such cells lay from about 1.5 eV under measured ones (SiO₂ and AlN) to about 1 over (Nb₂O₅), so whether a level near an edge is in a real film's gap isn't settled.", "check_against_measurements": "We found no measured level of an identified defect in an amorphous nitride. In HSE06, eleven vertical levels in amorphous oxides were 0.9 eV from measured absorption, photoemission and detrapping energies (root mean square), which misses our bar of 0.6, though an absorption also has the attraction that these leave out. The error in a change was 1.2 eV, against 2.1 for predicting none. HSE06's thermodynamic levels in two silicate glasses failed against redox potentials in melts: under 80% of pairs were in order, and changes were worse than predicting none. A melt compensates each charge and these cells don't, and the errors follow the defect's charge, by about 1 eV for each unit.", "definitions": "A level is the Fermi level at which two relaxed charges are equal in energy, whatever barrier lies between them. A vertical level keeps the atoms of its first charge, and has no attraction between electron and hole. Each method's edges are its own highest filled and lowest empty levels of the same cell with nothing added. They can be tail states, and they and the film's own traps can lie on the miscoordinated atoms that a fast quench leaves. U is the level at which a charge gains an electron less that at which it loses one. It is given only at sites where every carrier is on or beside the defect, and the spin on the K changes in both steps with no bond between anions made or broken, so its mean needn't be the difference of the mean levels. A carrier counts as spread if under about half of it lies in a sphere of 15 atoms' volume. So small a cell can't hold a shallow, hydrogen-like state. A state with no unpaired electron is spin-restricted. Each method has its own state of each charge, which is the lowest that it found, except that one with a spread carrier has to be 0.7 eV lower to count, and one with a carrier trapped elsewhere 0.5 eV. Charges that weren't tried can be lower, as the film itself can trap further carriers. A bond is any contact within 0.45 Å of the covalent radii's sum that no third atom bridges at over 80°. Formation energies have the Fermi level at the method's own valence edge, and exchange atoms with bcc K. They leave out what the glass itself gained, where undoing the defect shows a gain. If the K held all the change, its formal valence would be the charge.", "charges_tried": ["+1", "0"], "sites": 6, "levels": [{"charges": "+1/0", "above_valence_edge_in_hse06_ev": {"mean": 2.7, "standard_deviation": 0.23, "sites": 6}, "below_conduction_edge_in_hse06_ev": {"mean": 1.51, "standard_deviation": 0.2, "sites": 6}, "above_valence_edge_by_site_in_hse06_ev": [2.93, 2.95, 2.54, 2.35, 2.74, 2.68], "above_valence_edge_in_r2scan_ev": {"mean": 1.98, "standard_deviation": 0.2, "sites": 6}, "notes_on_hse06": ["At all 6 sites a carrier lies mainly on the film's atoms beyond the defect's first neighbours at charge 0, in a trap that the film has anyway or that the defect made."]}], "states_in_hse06": [{"charge": "+1", "sites_where_it_is_the_lowest_of_the_charges_tried_somewhere_in_the_gap": 6, "sites_by_unpaired_electrons": {"0": 6}, "bonds_of_the_added_K": {"N": {"mean_number": 7.7, "mean_length_angstrom": 2.78}}, "formation_energy_in_r2scan_ev": {"mean": -1.45, "standard_deviation": 1.21, "sites": 6}}, {"charge": "0", "sites_by_where_its_carriers_lie": {"some trapped elsewhere in the film": 6}, "sites_where_it_is_the_lowest_of_the_charges_tried_somewhere_in_the_gap": 6, "sites_by_unpaired_electrons": {"1": 6}, "sites_by_element_with_most_spin": {"Si": 6}, "spin_on_the_added_K_where_the_state_has_unpaired_electrons": {"mean": 0.0, "standard_deviation": 0.01, "sites": 6}, "bonds_of_the_added_K": {"N": {"mean_number": 8.2, "mean_length_angstrom": 2.81}}, "formation_energy_in_r2scan_ev": {"mean": 0.53, "standard_deviation": 1.39, "sites": 6}}], "film": {"cells": 6, "atoms_in_a_cell": {"N": 64, "Si": 48}, "atoms_of_all_its_cells_by_number_of_bonds_in_r2scan": {"N": {"2": 9, "3": 355, "4": 20}, "Si": {"4": 277, "5": 11}}, "density_in_r2scan_rvv10_g_per_cm3": 3.07, "static_dielectric_constant_in_r2scan": 8.51, "electronic_dielectric_constant_in_r2scan": 4.21, "gap_in_hse06_ev": 4.21, "gap_in_r2scan_ev": 3.29, "cells_found_to_trap_one_hole_stably_with_nothing_added_in_hse06": "6 of 6", "level_of_that_hole_above_valence_edge_in_hse06_ev": {"mean": 0.37, "standard_deviation": 0.08, "sites": 6}, "cells_found_to_trap_one_electron_stably_with_nothing_added_in_hse06": "6 of 6", "level_of_that_electron_above_valence_edge_in_hse06_ev": {"mean": 3.05, "standard_deviation": 0.23, "sites": 6}}, "run_times": ["a batch of r²SCAN relaxations in our DFT code, 51 runs (112 to 113 atoms): 10 to 405 s each on 16 vCPUs (AMD EPYC).", "a batch of HSE06 relaxations in our DFT code, 24 runs (112 to 113 atoms): 22 to 248 s each on 16 vCPUs (AMD EPYC)."]}